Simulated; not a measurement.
{"formula": "Ba2FeIrO6", "space_group": "P-3m1", "property": "relaxed structure and formation energy", "method": {"name": "r²SCAN+U (U = 2.5 eV on Fe)", "program": "our DFT code", "known_error": "On oxides and halides with a U in our tests, it missed measured formation enthalpies by 0.03 eV per atom and volumes by 1% on average. Its competing phases and elements may have used any of our builds. Put on one zero, their energies agreed within 0.13 meV per atom in nine of ten, but about one magnetic run in fifty ended in another state."}, "notes": ["A learned potential took the relaxation's first steps, and DFT finished it. No distortion of lower symmetry was looked for, except any that an order of spins or orbitals brings, so the crystal may be unstable against one.", "The values with spin–orbit coupling rest on a further run, with no atom moved and the spins started along c. All the others leave it out. In our tests on six compounds, our DFT code and VASP differed by 0.01 eV per atom on average in the coupling's effect on the formation energy.", "The hull is built from a list of measured and predicted phases of these elements, in the same method. Most of those were relaxed by a learned potential and then loosely by DFT, which in a few left the potential's cell as it was.", "The energies of the metals with a U, and of O₂, F₂ and Cl₂, each have a shift that is fitted to measured formation enthalpies.", "The states at the Fermi level are averaged over about 0.1 eV.", "A label such as Ba1 counts that element's sites, in the structure's order.", "The formation energy is relative to bcc Ba, Fe's fitted energy, fcc Ir and O₂'s fitted energy.", "The magnetic orders were compared without spin–orbit coupling, which is strong on Ir, and can change which is lowest.", "r²SCAN+U can choose the wrong magnetic order, or give one to a crystal that really has none."], "caution": "Some of these results are doubtful; see the notes after them.", "structure": {"cell": {"a": 5.746, "c": 14.105}, "sites": [["Ba", "2c", 0, 0, 0.2496], ["Ba", "2d", "1/3", "2/3", 0.0912], ["Ba", "2d", "1/3", "2/3", 0.4043], ["Fe", "1a", 0, 0, 0], ["Fe", "2d", "1/3", "2/3", 0.6497], ["Ir", "1b", 0, 0, 0.5], ["Ir", "2d", "1/3", "2/3", 0.8422], ["O", "6i", 0.1636, 0.8364, 0.5798], ["O", "6i", 0.1686, 0.8314, 0.919], ["O", "6i", 0.4853, 0.5147, 0.7532]], "relaxed_in": "r²SCAN+U (U = 2.5 eV on Fe)", "before_relaxation": {"source": "a guess, made by putting other elements into another crystal's structure, and relaxing or resizing it with learned potentials", "space_group": "P-3m1", "cell": {"a": 5.743, "c": 14.074}, "sites": [["Ba", "2c", 0, 0, 0.2496], ["Ba", "2d", "1/3", "2/3", 0.0902], ["Ba", "2d", "1/3", "2/3", 0.4047], ["Fe", "1a", 0, 0, 0], ["Fe", "2d", "1/3", "2/3", 0.6499], ["Ir", "1b", 0, 0, 0.5], ["Ir", "2d", "1/3", "2/3", 0.8414], ["O", "6i", 0.1644, 0.8356, 0.5801], ["O", "6i", 0.1675, 0.8325, 0.9183], ["O", "6i", 0.4855, 0.5145, 0.751]]}}, "values": {"formation_energy_eV_per_atom": -2.139, "energy_above_hull_meV_per_atom": 0, "band_gap_eV": 0.0, "states_at_fermi_level_per_eV_per_atom": 0.19, "unenhanced_sommerfeld_coefficient_mJ_per_K2_per_mol_of_atoms": 0.45, "density_g_per_cm3": 7.64, "volume_Å3_per_atom": 13.45, "magnetic_order": "ferrimagnetic", "kind_of_order_is_decided_in_this_method": true, "net_moment_μB_per_formula_unit": 0.78, "formation_energy_with_spin_orbit_eV_per_atom": -2.151, "band_gap_with_spin_orbit_eV": 0.0, "states_at_fermi_level_with_spin_orbit_per_eV_per_atom": 0.2, "dimensions_of_bonding": 3, "is_polar": false, "nearest_neighbours_Å": {"Fe–O": 1.96, "Ir–O": 1.96, "Ba–O": 2.84}, "neighbours": {"Ba1, Ba2 and Ba3": "12 O at 2.84 to 3.00 Å", "Fe1 and Fe2": "6 O at 1.96 to 2.10 Å [FeO₆ octahedron, angles 77 to 97°]", "Ir1 and Ir2": "6 O at 1.96 to 1.98 Å [IrO₆ octahedron, angles 84 to 93°]", "O1, O2 and O3": "1 Fe at 1.96 to 2.10 Å, 1 Ir at 1.96 to 1.98 Å (Fe–O–Ir 84 to 179°) and 4 Ba at 2.84 to 3.00 Å"}, "shortest_distances_of_other_pairs_Å": {"Fe–Ir": 2.72, "Ba–Fe": 3.4, "Ba–Ir": 3.45, "Ba–Ba": 3.97}, "lowest_mixture_of_other_formulas": [{"formula": "Ba3Fe2IrO9", "space_group": "P6_3mc", "share_of_atoms": 0.5, "formation_energy_eV_per_atom": -2.204, "structure_is_by_analogy": true}, {"formula": "Ba3FeIr2O9", "space_group": "P6_3/mmc", "share_of_atoms": 0.5, "formation_energy_eV_per_atom": -2.073, "structure_is_by_analogy": true}], "energy_above_that_mixture_meV_per_atom": -1}, "notes_on_the_results": {"notes": ["Through its 12 O, Ba1 shares faces with 6 Ba, 4 Fe and 4 Ir, and corners with 12 Ba. Through its 12 O, Ba2 shares faces with 7 Ba, 3 Fe and 4 Ir, and corners with 9 Ba and 3 Fe. Through its 12 O, Ba3 shares faces with 7 Ba, 4 Fe and 3 Ir, and corners with 9 Ba and 3 Ir. Through its 6 O, Fe1 shares faces with 8 Ba, and corners with 6 Ir. Through its 6 O, Fe2 shares faces with 7 Ba and 1 Ir, and corners with 3 Ba and 3 Ir. Through its 6 O, Ir1 shares faces with 8 Ba, and corners with 6 Fe. Through its 6 O, Ir2 shares faces with 7 Ba and 1 Fe, and corners with 3 Ba and 3 Fe.", "Another structure of this formula, one from Alexandria in space group Fm-3m, lies 4 meV per atom above the crystal, which counts as a tie, and its volume is about 3% smaller.", "The relaxed crystal is itself among the listed phases, one built by analogy with a form of Ba₂FeNbO₆.", "The Ir ions lie on a symmetry axis and, by a rough count from the net moment, may have their d level partly filled. Uniform strains that split it led to no clearly lower state, but no run started from a Jahn–Teller distortion that alternates from ion to ion. So r²SCAN+U could have missed a gap that needs such a distortion, or an order of the orbitals or charges.", "Occupations of the d shells' natural orbitals, out of 1 for each spin, with U = 2.5 eV on Fe: Fe1, majority 1.00 × 3, 0.98 × 2 and minority 0.19 × 3, 0.17 × 2; Fe2, majority 1.00 × 3, 0.98 × 2 and minority 0.23 × 2, 0.16 × 2, 0.14.", "The electrons with a U may settle in several states, and this is the lowest that a search found in this cell.", "The crystal comes out as a metal with its U, which suits insulators: a U favours moments, and an order of charges or orbitals that would open a gap can be missed."]}, "run_times": {"relaxation_and_ground_state": ["The learned potential PET-OMat, first guess at the structure, which DFT may not use (30 atoms): 12 s on 4 vCPUs (AMD EPYC).", "Our DFT code, r²SCAN+U single point, 7 runs (30 atoms): from 16 s (50 k-points, light settings) to 29 s (36 k-points, spin-polarised) on 4 vCPUs (AMD EPYC), summing to 2.6 min.", "Our DFT code, r²SCAN+U single point, 38 runs (spin-polarised): from 7 s (30 atoms, 50 k-points, light settings) to 61 s (60 atoms, 36 k-points, light settings) on 16 vCPUs, summing to 14 min.", "Our DFT code, r²SCAN+U search for the lowest filling of the orbitals, 2 runs (30 atoms, 9 k-points, spin-polarised, light settings): 28 s to 1.9 min each on 4 vCPUs (AMD EPYC).", "Our DFT code, r²SCAN+U relaxation, 2 runs (30 atoms, 144 k-points, spin-polarised, 5 steps): 32 to 35 s each on 16 vCPUs (AMD EPYC).", "Our DFT code, r²SCAN+U single point with band energies (30 atoms, 243 k-points, bands at 69 k-points, spin-polarised): 65 s on 16 vCPUs (AMD EPYC).", "Our DFT code, r²SCAN+U single point with density of states (30 atoms, 50 k-points, 400-point k-mesh for the density of states, spin-polarised): 29 s on 16 vCPUs (AMD EPYC).", "Our DFT code, r²SCAN+U+SOC single point with density of states (30 atoms, 50 k-points, 400-point k-mesh for the density of states): 70 s on 16 vCPUs (AMD EPYC).", "Together these used 5.0 vCPU-hours."]}}